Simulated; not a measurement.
{"formula": "K3Co2PaO6", "space_group": "C2/m", "property": "relaxed structure and formation energy", "method": {"name": "r²SCAN+U (U = 2.3 eV on Co)", "program": "dft", "known_error": "On oxides and halides with a U in our tests, it missed measured formation enthalpies by 0.03 eV per atom and volumes by 1% on average."}, "notes": ["A learned potential took the relaxation's first steps, and DFT finished it. No distortion of lower symmetry was looked for, except any that an order of spins or orbitals brings, so the crystal may be unstable against one.", "The values with spin–orbit coupling rest on a further run, with no atom moved and the spins started along c. All the others leave it out. With Pa to Cm we haven't tested the coupling's effect on the formation energy against measurement, and it can differ much between functionals and between programs.", "The hull is built from a list of measured and predicted phases of these elements, in the same method. Most of those were relaxed by a learned potential and then loosely by DFT, which in a few left the potential's cell as it was.", "The energies of the metals with a U, and of O₂, F₂ and Cl₂, each have a shift that is fitted to measured formation enthalpies.", "A label such as K1 counts that element's sites, in the structure's order.", "The formation energy is relative to bcc K, Co's fitted energy, tetragonal Pa and O₂'s fitted energy.", "Our list of phases has no other structure of this formula, so none was compared.", "Few compounds of Pa have been made, so a missing competing phase is likelier than usual.", "Protactinium has no stable isotope, so this crystal is radioactive.", "In our tests on oxides, the gap in r²SCAN with a U missed measured ones by 0.5 eV on average, and was about as often too wide as too narrow.", "r²SCAN+U can choose the wrong magnetic order, or give one to a crystal that really has none."], "caution": "Some of these results are doubtful; see the notes after them.", "values": {"formation_energy_eV_per_atom": -2.196, "energy_above_hull_meV_per_atom": 58, "band_gap_eV": 2.91, "gap_is_direct": true, "least_direct_gap_eV": 2.91, "density_g_per_cm3": 5.51, "volume_Å3_per_atom": 14.11, "magnetic_order": "ferromagnetic", "kind_of_order_is_decided_in_this_method": false, "net_moment_μB_per_formula_unit": 6.0, "formation_energy_with_spin_orbit_eV_per_atom": -2.206, "band_gap_with_spin_orbit_eV": 2.82, "dimensions_of_bonding": 3, "is_polar": false, "nearest_neighbours_Å": {"Co–O": 2.18, "Pa–O": 2.19, "K–O": 2.65}, "neighbours": {"K1": "6 O (2 at 2.68 and 4 at 2.71 Å)", "K2": "6 O (2 at 2.65, 2 at 2.70 and 2 at 2.75 Å)", "Co": "6 O (2 at 2.18, 2 at 2.20 and 2 at 2.21 Å) [CoO₆ octahedron, angles 84 to 96°]", "Pa": "6 O (2 at 2.19 and 4 at 2.20 Å) [PaO₆ octahedron, angles 84 to 96°]", "O1": "1 Pa at 2.19 Å, 2 Co at 2.21 Å and 3 K (1 at 2.68 and 2 at 2.75 Å)", "O2": "2 Co at 2.18 and 2.20 Å, 1 Pa at 2.20 Å and 3 K (1 at 2.65, 1 at 2.70 and 1 at 2.71 Å)"}, "shortest_distances_of_other_pairs_Å": {"K–K": 3.16, "Co–Pa": 3.25, "Co–Co": 3.25, "K–Co": 3.56, "K–Pa": 3.61}, "lowest_mixture_of_other_formulas": [{"formula": "K3PaO4", "space_group": "P2/c", "share_of_atoms": 0.667, "formation_energy_eV_per_atom": -2.765, "structure_is_by_analogy": true}, {"formula": "CoO", "space_group": "P6_3mc", "share_of_atoms": 0.333, "formation_energy_eV_per_atom": -1.233, "structure_is_from": "the Materials Project"}], "energy_above_that_mixture_meV_per_atom": 58}, "structure": {"cell": {"a": 5.63, "b": 9.788, "c": 6.415, "beta": 106.66}, "sites": [["K", "2a", 0, 0, 0], ["K", "4g", 0, 0.3238, 0], ["Co", "4h", 0, 0.1665, 0.5], ["Pa", "2d", 0, 0.5, 0.5], ["O", "4i", 0.2298, 0, 0.6878], ["O", "8j", 0.2287, 0.3336, 0.6839]], "relaxed_in": "r²SCAN+U (U = 2.3 eV on Co)", "before_relaxation": {"source": "a calculated one from the Alexandria database", "space_group": "C2/m", "cell": {"a": 5.678, "b": 9.886, "c": 6.477, "beta": 106.64}, "sites": [["K", "2a", 0, 0, 0], ["K", "4g", 0, 0.3243, 0], ["Co", "4h", 0, 0.1667, 0.5], ["Pa", "2d", 0, 0.5, 0.5], ["O", "4i", 0.2315, 0, 0.6874], ["O", "8j", 0.2284, 0.3344, 0.6835]]}}, "notes_on_the_results": {"notes": ["Another state ties with parallel spins, which are shown by convention.", "Through its 6 O, Co shares edges with 3 Co and 3 Pa. Through its 6 O, Pa shares edges with 6 Co. That count leaves out K.", "The CoO in the mixture lies 4 meV per atom below its usual form, which is in space group Fm-3m (COD 1533087).", "The magnetic order is undecided, since the lowest states are too close to rank with confidence.", "Occupations of the d shells' natural orbitals, out of 1 for each spin, with U = 2.3 eV on Co: Co, majority 1.00 × 3, 0.99 × 2 and minority 0.99 × 2, 0.12 × 2, 0.03.", "The electrons with a U may settle in several states, and this is the lowest that a search found in this cell.", "The band gap is direct, at the zone-boundary point k = (0, 0, 0.5). Both edges of the gap belong to the minority spin. The conduction bands are as low at Γ, to within 0.01 eV. Here k is in the reciprocal axes of the conventional cell."]}, "run_times": {"relaxation_and_ground_state": ["The learned potential PET-OMat, first guess at the structure, which DFT may not use (12 atoms): 8 s on 4 vCPUs (AMD EPYC).", "r²SCAN+U single point, 8 runs (12 atoms): from 7 s (30 k-points, spin-polarised, light settings) to 2.4 min (4×4×4 k-mesh, spin-polarised) on 4 vCPUs, summing to 5.9 min.", "r²SCAN+U single point, 14 runs (spin-polarised): from 5 s (24 atoms, 32 k-points, light settings) to 44 s (24 atoms, 120 k-points) on 16 vCPUs, summing to 3.7 min.", "r²SCAN+U search for the lowest filling of the orbitals, 2 runs (12 atoms, 18 k-points, spin-polarised, light settings): 12 to 57 s each on 4 vCPUs.", "r²SCAN+U relaxation (12 atoms, 4×4×4 k-mesh, spin-polarised, 8 steps): 76 s on 16 vCPUs (Intel Xeon).", "r²SCAN+U single point with band energies, 2 runs (12 atoms, 240 k-points, spin-polarised): 13 s (bands at 21 k-points) and 33 s (bands at 127 k-points) on 16 vCPUs (AMD EPYC).", "r²SCAN+U single point with band energies (12 atoms, 40 k-points, bands at 15 k-points, spin-polarised): 16 s on 4 vCPUs (AMD EPYC).", "r²SCAN+U+SOC single point with band energies (12 atoms, 40 k-points, bands at 15 k-points): 41 s on 16 vCPUs (Intel Xeon).", "Together these used 2.2 vCPU-hours."]}}